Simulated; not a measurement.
{"material": "amorphous La₀.₇Y₀.₃O₁.₂₉N₀.₁₄ on SiGe₃", "family": "amorphous insulators on silicon, germanium and other cubic channels", "design": {"channel": "SiGe3", "host": "La", "guest": "Y", "share": 0.3, "nitrogen": 0.1}, "what": "one cell of amorphous La₀.₇Y₀.₃O₁.₂₉N₀.₁₄", "formula": "La28Y12N6O51", "method": "Quenched from the melt with the learned potential PET-MAD, which also gave the vibrations, and relaxed with its cell in r²SCAN (our DFT code). The gap with vibrations is from one snapshot, so its difference from the gap at rest is noisy. A gap is at Γ. It passes over one filled level for every 20 anions, and up to as many empty ones that are spread over fewer than ten atoms. The optical permittivity is from r²SCAN in VASP.", "check_against_measurements": {"summary": "This method failed its check, against internal photoemission from one group on 12 channels and photoemission from seven groups on silicon. Between channels, a change in the insulator's conduction edge over the channel's valence edge was 0.68 eV off (root mean square), where 0.5 was allowed and predicting no change gives 0.70. A change of insulator was 0.69 eV off for electrons, against 0.64, and 0.87 for holes, against 0.92. Without silica, both were about twice as far off as predicting no change. Against internal photoemission, the conduction edges of insulators other than silica lay 0.5 eV too low on silicon, on average, and 0.5 eV too high on germanium. Barriers for holes were 0.7 eV too high on average, and Al₂O₃'s and HfO₂'s on silicon 0.9 to 2.3 eV too high. Nine of the alloy channels weren't compared, SiGe among them. The channel's gap, which the barrier for electrons subtracts, is unchecked, as are the density, the permittivity and the bonds.", "properties": {}}, "caveats": ["By our own rule, a cell is partly crystallised if its cations' strongest Bragg peak is over half a perfect crystal's. Glassy ones have 0.15 to 0.4 of it, and some lie between.", "The hybrid's gaps of these glasses can miss those of real films by about 2 eV either way. Silica's is 9.9 eV against a measured 8.9 (Afanas'ev and Stesmans, 2000)."], "quench_ps": 13.8, "partly_crystallised": false, "density_g_cm3": 5.544, "optical_permittivity_zz": 4.363, "gap_ev": {"r2scan": 2.455, "hse06": 3.191, "dielectric_dependent_pbe0": 3.767, "dielectric_dependent_pbe0_with_vibrations": 3.565}, "cations": {"La": {"anions_around": 5.929, "median_bond_angstrom": 2.448}, "Y": {"anions_around": 5.583, "median_bond_angstrom": 2.263}}, "largest_force_left_ev_angstrom": 0.066, "structure_from_learned_potential": {"lattice_angstrom": [[12.08, 0.0, 0.0], [0.0, 12.08, 0.0], [0.0, 0.0, 12.08]], "sites_fractional": [["La", 0.5186, 0.6488, 0.3815], ["O", 0.3335, 0.9987, 0.5662], ["La", 0.6282, 0.1599, 0.4156], ["O", 0.2199, 0.7943, 0.6365], ["O", 0.8371, 0.5884, 0.4674], ["O", 0.557, 0.4284, 0.1009], ["La", 0.3078, 0.1332, 0.3837], ["La", 0.8535, 0.0282, 0.1677], ["La", 0.9467, 0.2058, 0.9116], ["La", 0.2256, 0.613, 0.0458], ["La", 0.2301, 0.1899, 0.778], ["La", 0.4547, 0.348, 0.2371], ["La", 0.4955, 0.3619, 0.9099], ["O", 0.8031, 0.4728, 0.191], ["O", 0.1643, 0.2807, 0.2973], ["O", 0.6914, 0.3213, 0.5145], ["Y", 0.8147, 0.6387, 0.6361], ["O", 0.1146, 0.7289, 0.4278], ["La", 0.1472, 0.9312, 0.5103], ["O", 0.7252, 0.8883, 0.1008], ["O", 0.8256, 0.8182, 0.6302], ["N", 0.0778, 0.59, 0.9277], ["O", 0.2975, 0.3165, 0.6428], ["O", 0.4652, 0.0044, 0.3407], ["Y", 0.4823, 0.6378, 0.7426], ["N", 0.8036, 0.6241, 0.9942], ["La", 0.0185, 0.1343, 0.3706], ["Y", 0.9411, 0.5332, 0.0773], ["O", 0.7986, 0.143, 0.0177], ["La", 0.0692, 0.8084, 0.2416], ["O", 0.6219, 0.8076, 0.3945], ["N", 0.1961, 0.97, 0.3288], ["O", 0.7699, 0.9337, 0.833], ["O", 0.3272, 0.7301, 0.8434], ["O", 0.3046, 0.2571, 0.9394], ["La", 0.1209, 0.9593, 0.9793], ["O", 0.4563, 0.9368, 0.1197], ["O", 0.9472, 0.9469, 0.315], ["N", 0.6517, 0.9888, 0.5619], ["Y", 0.2773, 0.6741, 0.5182], ["La", 0.6583, 0.0889, 0.8851], ["O", 0.5591, 0.2007, 0.0242], ["Y", 0.4926, 0.9146, 0.4957], ["O", 0.5262, 0.9244, 0.8555], ["La", 0.3575, 0.9103, 0.7412], ["O", 0.4534, 0.2549, 0.4225], ["O", 0.7151, 0.0202, 0.3051], ["La", 0.1836, 0.2699, 0.1031], ["O", 0.2873, 0.0223, 0.8852], ["O", 0.1458, 0.1694, 0.5124], ["Y", 0.5998, 0.9007, 0.231], ["O", 0.0019, 0.6071, 0.6696], ["O", 0.8717, 0.221, 0.294], ["O", 0.9572, 0.3829, 0.9787], ["O", 0.6379, 0.2941, 0.2747], ["O", 0.9742, 0.8852, 0.0864], ["O", 0.1921, 0.5118, 0.5127], ["La", 0.8155, 0.3941, 0.3727], ["O", 0.3942, 0.4916, 0.3569], ["O", 0.0113, 0.86, 0.8449], ["O", 0.0673, 0.0862, 0.8159], ["N", 0.5386, 0.6185, 0.9397], ["La", 0.4428, 0.3957, 0.5617], ["O", 0.0719, 0.3263, 0.7432], ["La", 0.8443, 0.812, 0.9648], ["La", 0.1193, 0.7186, 0.7863], ["Y", 0.9889, 0.4707, 0.812], ["O", 0.5578, 0.2199, 0.7838], ["La", 0.7972, 0.9053, 0.4543], ["Y", 0.3364, 0.876, 0.2504], ["O", 0.4317, 0.591, 0.5676], ["La", 0.7077, 0.3119, 0.7059], ["O", 0.0047, 0.4088, 0.4433], ["La", 0.19, 0.4691, 0.3119], ["O", 0.2718, 0.4421, 0.1406], ["La", 0.4547, 0.789, 0.9888], ["Y", 0.6551, 0.8638, 0.7088], ["O", 0.4874, 0.805, 0.6483], ["La", 0.6428, 0.5968, 0.1133], ["N", 0.2306, 0.8012, 0.1124], ["O", 0.5379, 0.458, 0.7359], ["O", 0.0582, 0.1243, 0.0599], ["O", 0.8203, 0.481, 0.737], ["O", 0.815, 0.1615, 0.7736], ["O", 0.5193, 0.7246, 0.1964], ["Y", 0.7001, 0.5472, 0.8627], ["O", 0.6902, 0.3721, 0.9118], ["O", 0.6639, 0.6755, 0.7293], ["O", 0.9631, 0.01, 0.5325], ["La", 0.7214, 0.3064, 0.1012], ["La", 0.4072, 0.0954, 0.0279], ["La", 0.9171, 0.9943, 0.7168], ["O", 0.0793, 0.5914, 0.1934], ["Y", 0.0182, 0.5868, 0.4894], ["O", 0.3411, 0.1887, 0.1803], ["O", 0.3783, 0.7714, 0.4025], ["Y", 0.1296, 0.3395, 0.57]]}, "structure_after_r2scan": {"lattice_angstrom": [[11.918, 0.381, -0.268], [0.381, 12.127, 0.09], [-0.268, 0.09, 12.156]], "sites_fractional": [["La", 0.5162, 0.646, 0.3785], ["O", 0.3242, 0.9947, 0.5626], ["La", 0.6414, 0.1531, 0.4479], ["O", 0.1873, 0.7973, 0.6099], ["O", 0.83, 0.5711, 0.4667], ["O", 0.5588, 0.4309, 0.1191], ["La", 0.3284, 0.1374, 0.4314], ["La", 0.8568, 0.0216, 0.2053], ["La", 0.9392, 0.1995, 0.9318], ["La", 0.2534, 0.6329, 0.0211], ["La", 0.2299, 0.1801, 0.7823], ["La", 0.4576, 0.3497, 0.2519], ["La", 0.4953, 0.3673, 0.924], ["O", 0.8042, 0.461, 0.1967], ["O", 0.0807, 0.3789, 0.1849], ["O", 0.7408, 0.2897, 0.5321], ["Y", 0.8028, 0.62, 0.6344], ["O", 0.1281, 0.6669, 0.3827], ["La", 0.1076, 0.9668, 0.4741], ["O", 0.727, 0.8936, 0.1162], ["O", 0.8221, 0.7966, 0.6482], ["N", 0.1325, 0.5529, 0.8918], ["O", 0.2885, 0.2613, 0.611], ["O", 0.46, 0.0021, 0.3491], ["Y", 0.4781, 0.6363, 0.7487], ["N", 0.8119, 0.6248, 0.0057], ["La", 0.0932, 0.1885, 0.2471], ["Y", 0.9417, 0.5104, 0.0955], ["O", 0.801, 0.1294, 0.0374], ["La", 0.0795, 0.7984, 0.2302], ["O", 0.6207, 0.7983, 0.4045], ["N", 0.1806, 0.9831, 0.2961], ["O", 0.7646, 0.9265, 0.8483], ["O", 0.3179, 0.7386, 0.8345], ["O", 0.316, 0.2706, 0.924], ["La", 0.1329, 0.9591, 0.9831], ["O", 0.4561, 0.9572, 0.1224], ["O", 0.9527, 0.8889, 0.3463], ["N", 0.6431, 0.9783, 0.5741], ["Y", 0.2703, 0.6768, 0.5065], ["La", 0.6459, 0.0785, 0.9132], ["O", 0.5351, 0.2042, 0.0547], ["Y", 0.4925, 0.9011, 0.5006], ["O", 0.5259, 0.9162, 0.8542], ["La", 0.3399, 0.9067, 0.735], ["O", 0.4665, 0.2652, 0.4458], ["O", 0.716, 0.0136, 0.3279], ["La", 0.174, 0.3637, 0.0211], ["O", 0.2984, 0.0223, 0.8983], ["O", 0.1306, 0.1776, 0.4484], ["Y", 0.6002, 0.903, 0.2409], ["O", 0.9931, 0.5926, 0.6607], ["O", 0.8951, 0.2109, 0.2582], ["O", 0.9711, 0.3849, 0.9618], ["O", 0.6521, 0.2901, 0.3001], ["O", 0.98, 0.9102, 0.0948], ["O", 0.2059, 0.494, 0.534], ["La", 0.8274, 0.3728, 0.378], ["O", 0.3898, 0.4976, 0.3605], ["O", 0.0196, 0.8476, 0.8626], ["O", 0.0608, 0.0828, 0.8227], ["N", 0.5372, 0.6205, 0.9429], ["La", 0.4041, 0.4088, 0.5668], ["O", 0.0794, 0.314, 0.729], ["La", 0.8511, 0.8135, 0.9854], ["La", 0.1128, 0.7105, 0.7677], ["Y", 0.0004, 0.4604, 0.7975], ["O", 0.5616, 0.2186, 0.8089], ["La", 0.7985, 0.8849, 0.4738], ["Y", 0.335, 0.8901, 0.2487], ["O", 0.433, 0.6001, 0.5644], ["La", 0.7006, 0.3071, 0.7216], ["O", 0.019, 0.4151, 0.421], ["La", 0.1896, 0.4948, 0.2851], ["O", 0.2961, 0.4665, 0.1258], ["La", 0.4546, 0.8128, 0.9916], ["Y", 0.651, 0.8551, 0.7232], ["O", 0.4774, 0.8051, 0.6564], ["La", 0.6414, 0.595, 0.1165], ["N", 0.247, 0.8133, 0.0963], ["O", 0.5144, 0.4509, 0.7388], ["O", 0.1177, 0.1606, 0.0487], ["O", 0.8166, 0.4715, 0.7452], ["O", 0.8069, 0.1561, 0.7967], ["O", 0.5235, 0.7356, 0.1977], ["Y", 0.7098, 0.5461, 0.8767], ["O", 0.6953, 0.3727, 0.9312], ["O", 0.6581, 0.6643, 0.7352], ["O", 0.9416, 0.9945, 0.5564], ["La", 0.7192, 0.2941, 0.1228], ["La", 0.3669, 0.1258, 0.068], ["La", 0.9088, 0.9883, 0.7356], ["O", 0.0838, 0.6143, 0.1518], ["Y", 0.0145, 0.5777, 0.4835], ["O", 0.3045, 0.2265, 0.2312], ["O", 0.3701, 0.7732, 0.3956], ["Y", 0.1224, 0.3249, 0.5542]]}, "run_times": ["r²SCAN and HSE06 on the channel's crystal in our DFT code (8 atoms): 227 s on 16 vCPUs (AMD EPYC).", "melt, quench and vibrations of the glass with PET-MAD, 6 runs (97 atoms): 717 to 2,381 s each on 4 vCPUs (AMD EPYC, Intel Xeon).", "r²SCAN relaxation of the glass in our DFT code, 6 runs (97 atoms): 294 to 892 s each on 16 vCPUs (AMD EPYC, Intel Xeon).", "levels of the glass in our DFT code, once with HSE06 and twice with dielectric-dependent PBE0, 6 runs (97 atoms): 298 to 905 s each on 16 vCPUs (AMD EPYC, Intel Xeon).", "melt and quench of the insulator on the channel with PET-MAD, 10 runs (215 atoms): 1,024 to 1,356 s each on 16 vCPUs (AMD EPYC).", "r²SCAN relaxation of the stack in our DFT code, 10 runs (215 atoms): 287 to 851 s each on 16 vCPUs (AMD EPYC, Intel Xeon)."]}